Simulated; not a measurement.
{"formula": "Y5ON4", "space_group": "Immm", "property": "Bader charges", "method": {"name": "r²SCAN, with Bader's analysis of the density", "program": "our DFT code", "known_error": "In our tests on over 100 crystals, our DFT code's and VASP's mean charges of an element differed by 0.01 e in the median, and by about 0.3 e at most, in perchlorates, where our DFT code's match a calculation with all the electrons."}, "notes": ["Sites are numbered by element in the order of the structure's list, and are given only where an element's atoms differ by 0.05 e or more.", "A Bader charge is not an oxidation state: in a salt it's usually smaller, and in an alloy it also counts how the atoms share the space.", "Our own script averages the atoms' charges, and gives any maximum of the density on a bond between two like atoms of a non-metal or metalloid to those atoms.", "Electrons between the atoms, as in an electride, count as an atom's unless the density has a maximum there."], "values": {"mean_charges_e": {"Y": 1.91, "O": -1.54, "N": -2.0}, "charges_of_unlike_sites_e": {"Y1": 1.94, "Y2": 1.89, "Y3": 1.92}, "mean_basin_volumes_Å3": {"Y": 13.2, "O": 14.3, "N": 16.1}}, "structure": {"cell": {"a": 3.447, "b": 4.865, "c": 17.254}, "sites": [["Y", "2a", 0, 0, 0], ["Y", "4i", 0, 0, 0.2], ["Y", "4i", 0, 0, 0.3961], ["O", "2d", 0.5, 0, 0.5], ["N", "4j", 0.5, 0, 0.0978], ["N", "4j", 0.5, 0, 0.3025]], "relaxed_in": "r²SCAN", "starting_structure": "a calculated one from the Alexandria database"}, "ground_state": {"method": "r²SCAN", "program": "our DFT code", "energy_above_hull_meV_per_atom": 5, "magnetic_order": "none"}, "run_times": {"this_property": ["Our DFT code, r²SCAN single point with Bader charges (10 atoms, 560 k-points): 23 s on 4 vCPUs (AMD EPYC)."]}}